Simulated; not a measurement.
{"formula": "Ge4SeS3", "space_group": "P-1", "property": "point defect", "of": {"defect": "As on Ge's site", "site": ["Ge", "2i", 0.114, 0.2517, 0.117]}, "method": {"name": "HSE06 supercell at one k-point, with the atoms relaxed from where r²SCAN+rVV10 left them after a search in PBEsol, and corrected for its size, with r²SCAN+rVV10's changes of energy in a larger supercell of 144 atoms", "program": "VASP 6.6.1, with our DFT code for the band gap and the permittivities, and pydefect 0.10.1 for the correction", "known_error": "Twenty donors' levels were 0.13 eV from measured ones on average, but the eight deeper than 0.1 eV were 0.3 off and the worst 1.2; those tests had no larger supercell and no relaxation in the hybrid."}, "notes": ["Only the nearest neighbours are listed, so longer bonds may be left out. An element's sites are numbered in the order in which the structure lists them.", "The remaining notes are on the crystal's structure and ground state.", "The gap in r²SCAN+rVV10 is typically 20 to 30% too narrow, by our tests."], "values": {"host_band_gap_eV": 1.64, "stable_charges": [1, -1], "transition_levels": [{"charges": "+1/-1", "above_valence_band_eV": 0.99, "below_conduction_band_eV": 0.65}]}, "structure": {"cell": {"a": 5.772, "b": 5.772, "c": 11.264, "alpha": 101.97, "beta": 101.65, "gamma": 101.43}, "sites": [["Ge", "2i", 0.114, 0.2517, 0.117], ["Ge", "2i", 0.2436, 0.624, 0.6295], ["Ge", "2i", 0.2426, 0.8628, 0.3712], ["Ge", "2i", 0.3783, 0.2492, 0.8776], ["Se", "2i", 0.2989, 0.2984, 0.3498], ["S", "2i", 0.194, 0.2135, 0.6569], ["S", "2i", 0.2077, 0.6945, 0.1495], ["S", "2i", 0.2967, 0.8087, 0.8512]], "relaxed_in": "r²SCAN+rVV10", "starting_structure": "an ordered model of a disordered alloy, made by putting other elements into a structure from the Materials Project or the Crystallography Open Database and relaxing it with the learned potential PET-OMat"}, "ground_state": {"method": "r²SCAN+rVV10", "program": "our DFT code", "energy_above_hull_meV_per_atom": 27, "magnetic_order": "none"}, "notes_on_the_results": {"notes": ["Charges from +1 to −1 were calculated, in a supercell of 64 atoms whose images lie 11.5 Å apart. There, at one mean-value k-point, away from Γ, VASP relaxed 32 defect structures with PBEsol, and then, with r²SCAN+rVV10, the best at each charge that the defect held. A relaxation stops, often at its first step in the second functional, once it is predicted to gain under 4 meV more in the first or 8 meV in the second, and that gain is counted. One that runs out of steps may have up to 50 meV left. The size correction (after Kumagai and Oba) uses a static permittivity of 17 to 21 by axis. Each of three sites of Ge had its own search through the charges. The numbers here are for the site Ge1, on which the defect costs least in r²SCAN+rVV10, to within 0.05 eV, at a charge of −1. Of the four sites that Ge has, only three were calculated.", "VASP then relaxed the perfect cell and three of the defect's structures in HSE06, on the same lattice but without dispersion forces. The perfect cell's atoms moved by up to 0.02 Å, which gained 0.02 eV, and the defect's structures were given the same moves beforehand. The valence-band top is the perfect cell's highest level, moved by r²SCAN's step from its k-point to the true top. The gap of 1.64 eV is HSE06's by our DFT code on r²SCAN's structure, plus the 0.01 eV by which relaxing widened it at the cell's k-point.", "With r²SCAN+rVV10, VASP also relaxed the states that are stable or nearly so in a larger supercell, of 144 atoms whose images lie 15.3 Å apart, and corrected them likewise. That changed their energies by −0.01 eV at +1, −0.03 eV at 0 and −0.03 eV at −1. HSE06 wasn't run in that cell, and its energies at those charges are given the same changes.", "As the Fermi level rises through the gap, the defect's charge goes from +1 to −1. (+1/−1) lies 0.99 eV above the valence-band top and 0.65 eV below the conduction-band bottom. It takes more than one electron at once (negative U), and there the charge 0 lies 0.20 eV higher.", "Counting from the valence-band top, the study from r²SCAN+rVV10's energies, in HSE06's gap of 1.63 eV on r²SCAN's structure, has (+1/−1) at 0.96 eV.", "At a charge of +1, it has 2 S at 2.29 Å and 1 Se at 2.43 Å, where Ge had 2 S at 2.43 Å and 1 Se at 2.55 Å. At a charge of −1, it has 1 S at 2.31 Å, 1 Se at 2.46 Å and 1 Ge at 2.54 Å, where Ge had 2 S at 2.43 Å and 1 Se at 2.55 Å, and lies 0.8 Å off the site.", "The defect's own relaxation in HSE06 gained 0.01 eV at +1, 0.01 eV at 0 and 0.02 eV at −1.", "The following capture's numbers are only for information, and aren't settled, since one of its two states isn't counted as stable. At a charge of 0 the defect can capture an electron from the conduction-band bottom, which frees 0.85 eV. The atoms then move, by 7.7 amu^½ Å in mass-weighted distance, and give 0.78 eV to phonons, so the emission peaks at 0.08 eV. Of that relaxation, 0.09 eV is the correction for the cell's size, mostly for the ions' polarisation beyond it. The motion and its forces are only those within the cell. By the forces that set off that motion, the phonons' mean energy is 13 meV, and so the Huang–Rhys factor is 62. That makes the band 0.23 eV wide at half its height in the cold, and 0.48 eV at 300 K. The two states' parabolas cross 0.00 eV up, which is the classical barrier to capture without light. Any error in HSE06's gap passes into these energies. This capture is at the level (0/−1), 0.79 eV above the valence-band top and 0.85 eV below the conduction-band bottom. That isn't among the levels above, since the state at a charge of 0 misses being stable by 0.20 eV where it comes nearest. In that state, with one unpaired electron and 59% of the atoms' spin on one As, it has 1 S at 2.27 Å and 1 Se at 2.41 Å, where Ge had 2 S at 2.43 Å and 1 Se at 2.55 Å, and lies 0.3 Å off the site.", "The levels on the other sites are only for information, and are from r²SCAN+rVV10's energies in the first supercell, counted from HSE06's valence-band top. On Ge3 it costs 0.04 eV less in mid-gap, and has (+1/−1) at 1.08 eV. On Ge4 it costs 0.07 eV more in mid-gap, and has (+1/−1) at 0.96 eV."]}, "run_times": {"this_property": ["Our DFT code, r²SCAN single point, 2 runs (16 atoms): 17 s (32 k-points) and 72 s (120 k-points) on 4 vCPUs (Intel Xeon).", "Our DFT code, r²SCAN single point with band energies (16 atoms, 32 k-points, bands at 139 k-points): 3 s on one H100 GPU.", "Our DFT code, r²SCAN single point with band energies, 3 runs (16 atoms): from 23 s (32 k-points, bands at 15 k-points) to 30 s (64 k-points, bands at 4 k-points) on 4 vCPUs (Intel Xeon), summing to 81 s.", "Our DFT code, HSE06 single point with band energies (16 atoms, 60 k-points, bands at 6 k-points): 4.5 min on 32 vCPUs (AMD EPYC).", "Our DFT code, r²SCAN DFPT Γ-point phonons, permittivity and Born charges with their ground state (16 atoms, 84 k-points, further k-points of its own for the field's response): 2.9 min on 16 vCPUs (AMD EPYC).", "pydefect, finite-size charge corrections, 33 runs: 2 to 3 s each on 4 vCPUs, summing to 73 s.", "Its runs, timed or not, include those on the perfect crystal, and the semilocal search for the defect's structures."]}}